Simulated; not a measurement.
{"series": "La on Ga's site in GaN, at each charge, as a scatterer of heat", "what_changes": "the charge", "about": "These values are gathered from the members' own records, and the series may have further members that aren't given here. A pair of members is compared in the methods that have both. The methods disagree on it if two put it in opposite orders, each by more than any stated margin, and it's otherwise too close to tell if one is within that margin. Signs are counted likewise. A percentage is null where the mean size is within the margin. Agreement between methods doesn't show that they're right.", "quantities": [{"quantity": "the thermal resistivity that 1e20 defects per cm³ add at 300 K, in m K/kW", "methods_and_checks": ["Each value is from VASP's force constants in that method, our T-matrix for one defect, and phono3py's Boltzmann equation, with our own sum over the three lowest branches. HSE06 and PBEsol take part of their force constants from r²SCAN, so the three aren't independent. Scattering by free carriers is left out, and for dopants that give them the measured added resistivity is typically four times r²SCAN's. For other impurities r²SCAN's is typically off by a factor of 1.6, either way. Both missed our pass mark of 1.5. Defects nearly always lower the conductivity, so the tally of signs says little here."], "members": [{"member": "a charge of +1", "note": "It's rough in every method, for a reason that its own record gives.", "r²SCAN": 10.6, "HSE06": 9.52, "PBEsol": 9.6}, {"member": "a charge of 0", "r²SCAN": 7.03, "HSE06": 6.84, "PBEsol": 7.15}], "agreement": {"all methods": {"on_each_member's_sign": {"agree": 2, "disagree": 0}, "on_each_pair's_order": {"agree": 1, "disagree": 0}}, "HSE06 against r²SCAN": {"on_each_member's_sign": {"agree": 2, "disagree": 0}, "on_each_pair's_order": {"agree": 1, "disagree": 0}, "mean_difference": -0.635, "mean_absolute_difference_as_percent_of_the_mean_size": 7.2, "mean_absolute_difference_in_changes_between_members_as_percent_of_their_mean_size": 24.9}, "PBEsol against r²SCAN": {"on_each_member's_sign": {"agree": 2, "disagree": 0}, "on_each_pair's_order": {"agree": 1, "disagree": 0}, "mean_difference": -0.44, "mean_absolute_difference_as_percent_of_the_mean_size": 6.4, "mean_absolute_difference_in_changes_between_members_as_percent_of_their_mean_size": 31.4}}}, {"quantity": "the fall in the conductivity, as a mean over directions, at 300 K with 1e20 defects per cm³, in per cent", "methods_and_checks": ["Each value is from VASP's force constants in that method, our T-matrix for one defect, and phono3py's Boltzmann equation, with our own sum over the three lowest branches. HSE06 and PBEsol take part of their force constants from r²SCAN, so the three aren't independent. Scattering by free carriers is left out, and for dopants that give them the measured added resistivity is typically four times r²SCAN's. For other impurities r²SCAN's is typically off by a factor of 1.6, either way. Both missed our pass mark of 1.5. Defects nearly always lower the conductivity, so the tally of signs says little here."], "members": [{"member": "a charge of +1", "note": "It's rough in every method, for a reason that its own record gives.", "r²SCAN": 71.5, "HSE06": 69.1, "PBEsol": 67.9}, {"member": "a charge of 0", "r²SCAN": 62.4, "HSE06": 61.6, "PBEsol": 61.2}], "agreement": {"margin": 1.0, "all methods": {"on_each_member's_sign": {"agree": 2, "disagree": 0}, "on_each_pair's_order": {"agree": 1, "disagree": 0}}, "HSE06 against r²SCAN": {"on_each_member's_sign": {"agree": 2, "disagree": 0}, "on_each_pair's_order": {"agree": 1, "disagree": 0}, "mean_difference": -1.6, "mean_absolute_difference_as_percent_of_the_mean_size": 2.4, "mean_absolute_difference_in_changes_between_members_as_percent_of_their_mean_size": 17.6}, "PBEsol against r²SCAN": {"on_each_member's_sign": {"agree": 2, "disagree": 0}, "on_each_pair's_order": {"agree": 1, "disagree": 0}, "mean_difference": -2.4, "mean_absolute_difference_as_percent_of_the_mean_size": 3.6, "mean_absolute_difference_in_changes_between_members_as_percent_of_their_mean_size": 26.4}}}, {"quantity": "the guest's mean stiffness against being moved alone, as a change in per cent from that of the atom that it replaces", "methods_and_checks": ["Each value is from VASP's force constants in that method, our T-matrix for one defect, and phono3py's Boltzmann equation, with our own sum over the three lowest branches. HSE06 and PBEsol take part of their force constants from r²SCAN, so the three aren't independent. Scattering by free carriers is left out, and for dopants that give them the measured added resistivity is typically four times r²SCAN's. For other impurities r²SCAN's is typically off by a factor of 1.6, either way. Both missed our pass mark of 1.5."], "members": [{"member": "a charge of +1", "note": "It's rough in every method, for a reason that its own record gives.", "r²SCAN": -18.0, "HSE06": -17.0, "PBEsol": -12.0}, {"member": "a charge of 0", "r²SCAN": -9.0, "HSE06": -5.0, "PBEsol": -7.0}], "agreement": {"margin": 2.0, "all methods": {"on_each_member's_sign": {"agree": 2, "disagree": 0}, "on_each_pair's_order": {"agree": 1, "disagree": 0}}, "HSE06 against r²SCAN": {"on_each_member's_sign": {"agree": 2, "disagree": 0}, "on_each_pair's_order": {"agree": 1, "disagree": 0}, "mean_difference": 2.5, "mean_absolute_difference_as_percent_of_the_mean_size": 18.5, "mean_absolute_difference_in_changes_between_members_as_percent_of_their_mean_size": 33.3}, "PBEsol against r²SCAN": {"on_each_member's_sign": {"agree": 2, "disagree": 0}, "on_each_pair's_order": {"agree": 1, "disagree": 0}, "mean_difference": 4.0, "mean_absolute_difference_as_percent_of_the_mean_size": 29.6, "mean_absolute_difference_in_changes_between_members_as_percent_of_their_mean_size": 44.4}}}]}